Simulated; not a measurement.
{"formula": "MgCrN2", "space_group": "P6_3/mmc", "property": "electric field gradients and quadrupole couplings", "method": {"name": "r²SCAN", "program": "dft", "known_error": "In our tests on 74 crystals, none a known magnet or with a U, 83 quadrupole couplings lay typically 10% from the measured ones, but small ones can be far off, and in four salts with nearly degenerate d orbitals Fe's Mössbauer splittings were mostly 1.6 to 3 times too large."}, "notes": ["The gradients are for atoms at rest. Vzz is the tensor's principal value of largest size. A coupling is the size of eQVzz/h, for the isotope's tabulated quadrupole moment Q (Stone, IAEA, INDC(NDS)-0833, 2021).", "The gradients are those of the magnetic state, whose order, uneven filling of the orbitals or slight distortion can give a site a gradient or an asymmetry that the structure's symmetry forbids. Where it makes a site's atoms differ, the largest is given. An NQR line leaves out the hyperfine field of that order, which would split it.", "The remaining notes are on the crystal's structure and ground state.", "A non-collinear magnetic order, of which none was calculated, may be lower.", "r²SCAN can choose the wrong magnetic order, or give one to a crystal that really has none."], "caution": "The crystal's structure or ground state is in some doubt; see the notes after the results.", "values": {"sites": {"Mg": {"Vzz_1e21_V_per_m2": -0.36, "asymmetry": 0.02, "isotope": "25Mg", "quadrupole_coupling_size_MHz": 1.71, "highest_NQR_line_MHz": 0.514}, "Cr": {"Vzz_1e21_V_per_m2": -4.45, "asymmetry": 0.74, "isotope": "53Cr", "quadrupole_coupling_size_MHz": 16.1, "highest_NQR_line_MHz": 8.77}, "N": {"Vzz_1e21_V_per_m2": -1.97, "asymmetry": 0.07, "Vzz_axis": "along c", "isotope": "14N", "quadrupole_coupling_size_MHz": 0.973, "highest_NQR_line_MHz": 0.746}}}, "structure": {"cell": {"a": 2.801, "c": 10.203}, "sites": [["Mg", "2a", 0, 0, 0], ["Cr", "2c", "1/3", "2/3", 0.25], ["N", "4f", "1/3", "2/3", 0.634]], "relaxed_in": "r²SCAN", "starting_structure": "a calculated one from the Open Quantum Materials Database"}, "ground_state": {"method": "r²SCAN", "program": "dft", "energy_above_hull_meV_per_atom": 54, "magnetic_order": "antiferromagnetic"}, "notes_on_the_results": {"notes": ["Among the atoms of N, Vzz lies along 4 different directions.", "By Löwdin's projections, N's p orbital along the axis of Vzz holds 1.55 electrons, and the two across it 1.44 each on average. These counts move charge from anions to cations, so they compare only between sites with like neighbours, and to about 0.03 electron. In our tests an imbalance of under 0.2 electron followed the gradient poorly.", "The remaining notes are on the crystal's structure and ground state.", "Another structure of this formula, one built by analogy with a form of MgMnN₂, in space group C2/m, lies 19 meV per atom below the crystal.", "Without a U, the gap in r²SCAN of a compound with moments on an open d shell can be several times too narrow."]}, "run_times": {"this_property": ["r²SCAN single point with electric field gradients (32 atoms, 192 k-points, spin-polarised): 61 s on 16 vCPUs (AMD EPYC).", "r²SCAN single point (32 atoms, 192 k-points, spin-polarised): 89 s on 16 vCPUs (AMD EPYC).", "Together these used 40 vCPU-minutes."]}}